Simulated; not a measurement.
{"formula": "ScNiRu2Ga4", "space_group": "R-3m", "property": "plasma frequency and Fermi velocity", "method": {"name": "r²SCAN", "program": "The DFT code and BoltzTraP2 26.3.1", "known_error": "In our tests on 28 metals, its plasma frequencies missed the measured ones by 13% in the median and were mostly too high, most of all in the magnets Fe and FeSn, at 1.7 and 2.6 times the measured."}, "notes": ["BoltzTraP2 interpolated the bands from 512 irreducible k-points. The sums over the Fermi surface are at 300 K, without spin–orbit coupling. The plasma frequency is Drude's, unscreened. All electrons are taken to have one mean free path λ, which isn't calculated. Correlations that make electrons heavier are left out."], "structure": {"cell": {"a": 4.191, "c": 23.009}, "sites": [["Sc", "3a", 0, 0, 0], ["Ni", "3b", 0, 0, 0.5], ["Ru", "6c", 0, 0, 0.2418], ["Ga", "6c", 0, 0, 0.1308], ["Ga", "6c", 0, 0, 0.3923]], "relaxed_in": "r²SCAN", "starting_structure": "a calculated one from the Alexandria database"}, "values": {"plasma_frequency_eV": 3.23, "rms_fermi_velocity_1e5_m_per_s": 4.67, "resistivity_times_mean_free_path_1e-16_ohm_m2": 25.4, "lowest_plasma_frequency_eV": 2.42, "highest_plasma_frequency_eV": 3.57, "resistivity_times_mean_free_path_along_best_axis_1e-16_ohm_m2": 21.1, "resistivity_times_mean_free_path_along_worst_axis_1e-16_ohm_m2": 42.6}, "ground_state": {"method": "r²SCAN", "program": "dft", "energy_above_hull_meV_per_atom": 110, "magnetic_order": "none"}, "notes_on_the_results": {"notes": ["The plasma frequency is 3.57 eV in the ab plane and 2.42 along c, with a root mean square of 3.23. On their own k-mesh, these sums have 0.27 states per eV and atom at the Fermi level.", "The resistivity times λ is 21.1 × 10⁻¹⁶ Ω m² in the ab plane and 42.6 along c, with a harmonic mean of 25.4."]}, "run_times": {"this_property": ["r²SCAN single point with band energies (8 atoms, 400 k-points, bands at 80 k-points): 12 s on 4 vCPUs (AMD EPYC).", "r²SCAN single point with band energies, 4 runs (8 atoms, 400 k-points): from 6 s (bands at 512 k-points) to 9 s (bands at 320 k-points) on 16 vCPUs (AMD EPYC), summing to 29 s.", "BoltzTraP2, band interpolation and Boltzmann transport, 3 runs (8 atoms, 5 bands): from 4 s (80 irreducible k-points) to 6 s (512 irreducible k-points) on 4 vCPUs (AMD EPYC), summing to 15 s.", "Together these used 9.5 vCPU-minutes."]}}